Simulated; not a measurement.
{"formula": "Ca2Bi2Se5", "space_group": "P-3m1", "property": "point defect", "of": {"defect": "F on Se's site", "site": ["Se", "2d", "1/3", "2/3", 0.7955]}, "method": {"name": "r²SCAN+rVV10 supercell at one k-point, searched from several starting structures in PBEsol, corrected for its size, and set against HSE06's band edges", "program": "VASP 6.6.1, with our DFT code for the band edges and the permittivity, and pydefect 0.10.1 for the correction"}, "notes": ["Charges from +1 to −1 were calculated, in a supercell of 63 atoms whose images lie 11.0 Å apart. There, at one mean-value k-point, away from Γ, VASP relaxed 13 defect structures with PBEsol, and then, with r²SCAN+rVV10, the best at each charge that the defect held. A relaxation stops, often at its first step in the second functional, once it is predicted to gain under 4 meV more in the first or 8 meV in the second, and that gain is counted. One that runs out of steps may have up to 50 meV left. The size correction (after Kumagai and Oba) uses a static permittivity of 12 to 37 by axis. Of three sites it is on the one that is lowest at a charge of +1, by 0.47 and 0.83 eV in PBEsol. Its other charges were started only there, and on another site its levels may differ.", "F₂ is taken as no richer than at 1000 K and 1 bar, and all else is at 0 K.", "Only the nearest neighbours are listed, so longer bonds may be left out.", "The remaining notes are on the crystal's structure and ground state.", "The ground state's two gaps alone don't show whether spin–orbit coupling has inverted the bands.", "Without spin–orbit coupling, the gap in r²SCAN+rVV10 of a compound of Pb, Bi or Po can be far wider than the real one, as it is in PbTe and Bi₂Te₃.", "With spin–orbit coupling a gap in r²SCAN+rVV10 is usually too narrow, unless the bands are inverted, so it needn't be nearer the real one than the gap without."], "caution": "Some of these results are doubtful; see the notes after them.", "values": {"host_band_gap_eV": 1.44, "stable_charges": [1, -1], "further_charges_may_be_stable": true, "transition_levels": [{"charges": "+1/-1", "above_valence_band_eV": 0.93, "below_conduction_band_eV": 0.51}], "formation_energy_with_fermi_level_at_valence_band_top_eV": {"+1": 0.45, "-1": 2.31}, "formation_energy_with_fermi_level_in_mid_gap_eV": 1.17, "growth_for_these_energies": {"favours_the_defect": "most", "chemical_potentials_from_elements_at_0_K_eV": {"F": -4.46, "Se": -0.73}, "in_equilibrium_with": ["the phases into which the crystal would decompose, in its place", "elemental Bi", "solid Bi₂Se₃ from the Materials Project", "solid CaSe from the Materials Project", "solid CaF₂ from the Materials Project"]}}, "structure": {"cell": {"a": 4.163, "c": 16.638}, "sites": [["Ca", "2d", "1/3", "2/3", 0.1027], ["Bi", "2c", 0, 0, 0.3227], ["Se", "1a", 0, 0, 0], ["Se", "2d", "1/3", "2/3", 0.4147], ["Se", "2d", "1/3", "2/3", 0.7955]], "relaxed_in": "r²SCAN+rVV10", "starting_structure": "a calculated one, made by putting other elements into a structure from the Materials Project or the Crystallography Open Database and relaxing it with the learned potential PET-OMat"}, "ground_state": {"method": "r²SCAN+rVV10", "program": "our DFT code", "energy_above_hull_meV_per_atom": 15, "magnetic_order": "none"}, "notes_on_the_results": {"notes": ["Aligned by the mean electrostatic potential, HSE06's valence-band top lies 0.20 eV below r²SCAN+rVV10's, and its conduction-band bottom 0.05 eV above r²SCAN+rVV10's, whose gap is 1.19 eV with the supercell's settings. These values leave out spin–orbit coupling, which narrows the ground state's gap by 0.69 eV. Unless it is said below, a deep level stays put while those edges move, so its depth changes by that edge's shift.", "The level (+1/−1) is where those two charges cross, but the charge 0 may be stable between them, since the search for a trapped electron found only one that has at most a quarter of its orbital on any one atom, and whose depth this method can't give. Such a carrier can still be a small polaron that one atom shares with its neighbours. By r²SCAN or r²SCAN+rVV10, with the self-interaction taken out, most that we examined had over two thirds of their orbital on seven atoms. The charge of −1 may not be stable at all, since the state at a charge of 0 may lie lower.", "At a charge of +1, it has 3 Ca at 2.35 Å, where Se had 3 Ca at 2.94 Å and 3 Bi at 3.11 Å (of which 3 Bi are now 3.88 Å away), and lies 0.9 Å off the site. At a charge of −1, it has 3 Ca at 2.30 Å, where Se had 3 Ca at 2.94 Å and 3 Bi at 3.11 Å (of which 3 Bi are now 3.73 to 3.88 Å away), and lies 1.2 Å off the site.", "These energies put the crystal 15 meV per atom above its competing phases of other formulas, which is within the functional's error, so it is taken as level with them, which narrows the chemical potentials' range or fixes them.", "These further numbers aren't settled. A state at a charge of 0 isn't counted, since a carrier might trap itself more deeply. If it is counted, then by r²SCAN+rVV10's own states, at +1, 0 and −1, the metastable (+1/0) lies 0.46 eV below the conduction-band bottom. At a charge of 0 the search for a trapped electron found one that is bound by 0.65 eV, but only 17% of it lies on its leading atom. The distortion that traps the electron costs 0.47 eV, so that its light would peak at 0.33 eV."], "on_the_method": {"known_error": "Twenty donors' levels were 0.15 eV from measured ones on average, but the seven deeper than 0.1 eV were 0.4 off and the worst 1.4; formation energies were 0.5 eV off for Schottky and Frenkel pairs, nearly all in halides, and a like calculation of neutral oxygen vacancies was 0.8 eV off."}}, "run_times": {"this_property": ["Our DFT code, r²SCAN single point, 2 runs (9 atoms): 6 s (36 k-points) and 13 s (225 k-points) on 4 vCPUs (AMD EPYC).", "Our DFT code, r²SCAN single point with band energies, 2 runs (9 atoms, 36 k-points): 7 s (bands at 5 k-points) and 18 s (bands at 59 k-points) on 4 vCPUs (AMD EPYC).", "Our DFT code, HSE06 single point (9 atoms, 98 k-points): 47 s on 16 vCPUs (AMD EPYC).", "Our DFT code, r²SCAN single point with band energies (9 atoms, 98 k-points, bands at 4 k-points): 9 s on 4 vCPUs (AMD EPYC).", "Our DFT code, r²SCAN DFPT Γ-point phonons, permittivity and Born charges with their ground state (9 atoms, 144 k-points, further k-points of its own for the field's response): 55 s on 16 vCPUs (AMD EPYC).", "pydefect, finite-size charge corrections, 18 runs: 2 to 4 s each on 4 vCPUs (AMD EPYC), summing to 53 s.", "Its runs, timed or not, include those on the perfect crystal, and any on an element, but not those behind its hull of competing phases."]}}